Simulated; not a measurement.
{"material": "amorphous Si₅₁Ca₄₉ oxynitride with 39% N", "nominal_atomic_percent": {"Ca": 21.65, "N": 21.77, "O": 34.05, "Si": 22.53}, "how_its_cells_were_made": "The learned potential PET-MAD-S 1.6 cooled 6 melts of about 101 atoms (starting temperature 3700 to 4200 K) at 81 to 93 K/ps, with its pressure corrected to DFT's, to 45% of their starting temperature, and then to 300 K in a few ps. VASP, in r²SCAN+rVV10 without spin, then relaxed each glass's atoms and volume at 0 K. Springs kept the hot anions from pairing. So fast a quench leaves more disorder than a real glass has, and the composition may really crystallise or unmix.", "cell": "Number 2 of 6. One cell's values scatter about the glass's.", "atoms_in_the_cell": {"Ca": 22, "N": 22, "O": 35, "Si": 23}, "structure": {"method": "A learned potential's quench, last relaxed in r²SCAN+rVV10 by our DFT code.", "cubic_cell_side_angstrom": 11.072, "positions_angstrom": {"Ca": [[7.66, 10.6, 0.15], [4.59, 10.21, 8.77], [1.93, 8.0, 3.11], [1.49, 2.21, 2.29], [1.72, 8.36, 6.39], [4.27, 7.79, 0.63], [6.09, 0.82, 5.85], [1.87, 10.38, 10.7], [10.04, 7.82, 5.55], [8.36, 7.12, 10.46], [1.33, 2.71, 9.63], [3.51, 4.74, 6.56], [6.79, 4.84, 1.33], [5.52, 1.79, 2.9], [0.33, 2.44, 6.22], [6.22, 9.84, 3.31], [8.92, 0.98, 8.49], [8.85, 10.7, 5.63], [10.46, 4.93, 1.37], [5.67, 2.68, 8.82], [6.94, 6.78, 6.28], [9.2, 2.0, 3.65]], "N": [[2.3, 0.18, 8.5], [10.39, 9.7, 3.94], [7.57, 9.06, 9.52], [0.99, 4.71, 6.27], [8.25, 8.94, 2.18], [8.2, 4.77, 5.87], [2.36, 4.18, 1.16], [3.72, 1.68, 0.68], [9.12, 1.95, 6.07], [4.57, 0.26, 4.18], [3.73, 6.54, 2.76], [10.49, 4.61, 3.92], [8.47, 6.76, 4.19], [0.27, 10.4, 6.35], [8.01, 3.24, 8.33], [2.07, 8.32, 8.93], [5.24, 8.07, 4.78], [3.65, 7.11, 7.0], [10.73, 4.31, 8.73], [4.67, 3.9, 2.25], [11.0, 7.08, 7.67], [5.47, 5.37, 4.81]], "O": [[9.06, 1.34, 10.65], [10.22, 2.7, 1.67], [8.53, 6.27, 1.54], [5.91, 0.11, 1.49], [7.35, 10.84, 7.38], [6.31, 7.06, 2.57], [5.79, 8.7, 7.4], [2.82, 2.86, 7.87], [0.97, 6.89, 4.73], [9.48, 0.26, 1.86], [7.45, 0.51, 4.08], [4.69, 1.07, 7.56], [3.97, 6.6, 9.79], [4.12, 10.08, 11.02], [8.29, 8.57, 6.73], [0.62, 1.12, 0.34], [0.34, 6.83, 1.89], [2.19, 4.55, 3.87], [8.74, 4.64, 10.63], [6.24, 6.18, 10.69], [4.75, 4.02, 10.56], [5.8, 0.78, 10.09], [10.82, 9.34, 1.2], [10.87, 7.55, 10.4], [7.7, 4.05, 3.55], [11.02, 9.77, 8.93], [0.01, 1.31, 8.24], [5.43, 4.97, 8.25], [2.02, 10.08, 4.32], [3.66, 9.73, 6.28], [2.6, 1.07, 5.93], [2.05, 8.39, 0.79], [6.48, 3.02, 5.92], [0.4, 1.17, 4.14], [2.05, 5.55, 8.51]], "Si": [[0.48, 10.7, 4.68], [0.7, 10.93, 7.93], [2.93, 6.95, 8.56], [7.37, 9.28, 7.9], [3.85, 3.37, 0.81], [0.4, 8.13, 8.93], [3.09, 1.32, 7.51], [4.84, 0.45, 0.3], [0.84, 5.23, 4.68], [3.31, 10.89, 5.08], [3.23, 4.9, 2.54], [5.16, 5.45, 9.74], [4.59, 8.33, 6.29], [8.97, 5.15, 4.34], [9.17, 4.06, 9.22], [8.2, 3.19, 6.63], [8.01, 7.32, 2.66], [5.12, 6.7, 3.77], [10.14, 1.36, 0.76], [6.72, 4.32, 4.93], [0.53, 5.44, 7.75], [0.49, 7.94, 0.78], [9.72, 9.75, 2.39]]}}, "density": {"method": "The volume that VASP's r²SCAN+rVV10 gave after the learned potential's quench.", "known_error": "It was 4% from the measured density (root mean square) in 45 oxide glasses and dense films.", "g_per_cm3": 2.93}, "thermal_conductivity": {"method": "Calculated by the harmonic theory of Allen and Feldman, in r²SCAN+rVV10 without spin, by our plane-wave PAW DFT code. That relaxed the cell's atoms again at its volume, to 0.003 eV/Å, and found its force constants by perturbation theory, at 500 eV and Γ. They were interpolated to 4×4×4 wavevectors, with the long-ranged forces of the Born charges. A mode's diffusivity sums its couplings to the others by the heat flux, and we gave that sum's delta function a Gaussian's standard deviation of 1.3 meV, which is four spacings of the lower half of the modes. The modes have Bose–Einstein statistics, and the structure is frozen at every temperature. Anharmonicity, the long free paths of sound waves, any electrons' heat and a film's interfaces are left out.", "known_error": "It usually reads low, and it failed its check on films. For about 55 bulk oxide glasses at room temperature, it gave a median 0.8 of the measured value, and 0.65 to 1.1 for eight in ten. About a quarter of those were measured as diffusivities, which we multiplied by our own heat capacities. For 19 oxide and nitride films the median was 0.8 too, but that range was 0.5 to 1.6, and it predicted the changes between one laboratory's films no better than assuming none. In–Zn and In–Ga–Zn oxides read 0.45 to 0.75, and no oxide of Hf or Zr could be checked. Other temperatures are nearly unchecked, and the cold values can be much lower still, as Si₃N₄'s was at 100 K.", "at_300_k_w_per_m_k": 0.918, "along_x_y_and_z_at_300_k_w_per_m_k": [0.915, 0.883, 0.956], "by_temperature_w_per_m_k": {"100 K": 0.478, "150 K": 0.66, "200 K": 0.779, "250 K": 0.861, "300 K": 0.918, "400 K": 0.992, "500 K": 1.04, "600 K": 1.06}}, "dielectric_response": {"method": "Perturbation theory in r²SCAN+rVV10 by our DFT code, on a shifted 2×2×2 mesh, with the ions' part from the harmonic modes at Γ. One soft mode can dominate that part in a cell.", "known_error": "These weren't themselves checked against measurements. In 356 oxide cells both constants were a median 2% above those of a method in VASP, whose static constant erred by about 25% against measured oxides. That one was 1.6 to 1.8 times too high for five of nine films with much La or Zr, and only 0.4 to 0.6 of the four highest measured constants, those of Nb₂O₅, SrTa₂O₆, LaLuO₃ and a bismuth borate.", "electronic_dielectric_constant": 3.34, "static_dielectric_constant": 11.7, "mean_born_charges_e": {"Ca": 2.36, "N": -2.28, "O": -1.99, "Si": 2.95}}, "run_times": ["r²SCAN+rVV10 relaxation, perturbation theory with a field and Allen–Feldman sums in our DFT code (102 atoms): 450 s on 16 vCPUs (AMD EPYC)."]}